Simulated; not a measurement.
{"formula": "Ca2VN3", "space_group": "C2/c", "property": "band gap", "method": {"name": "HSE06, without phonons or spin–orbit coupling, but for the values that name the coupling", "program": "dft", "known_error": "In our tests on 150 semiconductors to which it gave 1 to 4 eV, HSE06 missed the measured gap by 0.3 eV on average, and was up to about 1 eV too narrow in ionic ones."}, "notes": ["HSE06's band edges were sought on its k-mesh, at points where the ground state's bands lie at or near their edges, and where its own levels pointed to a narrower gap. So a place that symmetry doesn't fix is usually taken from those bands, and is only rough.", "Coordinates of k are in the reciprocal axes of the conventional cell."], "structure": {"cell": {"a": 5.58, "b": 10.385, "c": 11.58, "beta": 92.19}, "sites": [["Ca", "8f", 0.2286, 0.1127, 0.4229], ["Ca", "8f", 0.2409, 0.2029, 0.8526], ["V", "8f", 0.2338, 0.4998, 0.8378], ["N", "4e", 0, 0.006, 0.25], ["N", "4e", 0, 0.5881, 0.25], ["N", "8f", 0.1776, 0.3371, 0.371], ["N", "8f", 0.2162, 0.0924, 0.0381]], "relaxed_in": "r²SCAN", "starting_structure": "a measured one from the Crystallography Open Database"}, "values": {"band_gap_eV": 2.74, "gap_type": "indirect", "valence_top_at": "near k = (0.12, 1, 0.12)", "conduction_bottom_at": "Γ", "least_direct_gap_eV": 2.83, "least_direct_gap_at": "near k = (0.03, 0, −0.08)", "band_gap_with_spin_orbit_eV": 2.74}, "ground_state": {"method": "r²SCAN", "program": "dft", "energy_above_hull_meV_per_atom": 0, "band_gap_eV": 1.99, "magnetic_order": "none"}, "notes_on_the_results": {"notes": ["Spin–orbit coupling doesn't change the gap in r²SCAN on this structure, and so is taken not to change HSE06's."]}, "run_times": {"this_property": ["HSE06 single point with band energies (24 atoms, 30 k-points, bands at 5 k-points): 3.1 min on 16 vCPUs (AMD EPYC).", "r²SCAN+SOC single point with band energies (24 atoms, 30 k-points, with a search for the band edges): 21 min on 16 vCPUs (Intel Xeon).", "Together these used 6.5 vCPU-hours.", "Of these, the runs added for a study of the band edges with spin–orbit coupling used 5.7 vCPU-hours."]}}